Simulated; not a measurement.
{"formula": "Sr3AcV2O8", "space_group": "C2", "property": "orbital make-up of the electronic states", "method": {"name": "r²SCAN+U (U = 1 eV on V), with Löwdin's projections of the states", "program": "our DFT code", "known_error": "In our tests on eleven compounds of Cr to Ni, VASP's U, which acts on other orbitals than our DFT code's, gave the d states 1 to 9 points more of the valence edge, in one made the lowest empty state another band's, and moved the d states' centre up by up to 0.4 eV and the anion's p down by up to 0.6 in the five where those were compared, while another choice of orbitals often changes a share by 10 to 60% of itself."}, "notes": ["Our DFT code projects the states on free atoms' orbitals, made orthogonal by Löwdin's method, and our own script averages over energy, so counts and shares are approximate.", "A shell's centre is the mean energy of the middle 80% of its filled states, over all its element's atoms, and its marks are the means around their 10% and 90% points. Its count includes its share of the bonds, so a formally empty shell has one too.", "What a shell has below the lowest energy that is counted, as in the 2s bands of N, O and F, is left out, so its count can be short.", "Energies are from the valence-band top, and states are counted down to −12 eV. A shell may have gaps between its marks, so its centre is a mean and needn't be a level. Weight in a distant band can pull a mark far out, and the centre too.", "The U lowers the filled states of the shell that it acts on and raises the empty ones, so these figures depend on its size.", "The shares of the highest filled and the lowest empty state are means over any states that are degenerate with them. Those within 0.3 eV can differ, since a flatter band nearby can outweigh that state.", "The rest of the states lies in shells that aren't named, such as most elements' outer s, or in no orbital, as between the atoms. Most metals' empty p shells aren't projected on, so their neighbours' counts and shares take in part of that weight.", "The empty d shell of Sr is projected on for the shares, and not for the counts.", "The d shells of Sr and Ac are wide enough to take in part of the neighbours' states, so their weight in the filled states can be too high.", "The f shell of Ac is empty in the free atom, so its count is mixed in from other states, and its weight in the filled states depends much on the projection.", "The values leave out spin–orbit coupling.", "The remaining notes are on the crystal's structure and ground state.", "The crystal's structure is within 0.1 Å of space group Amm2.", "In our tests on oxides, the gap in r²SCAN with a U missed measured ones by 0.5 eV on average, and was about as often too wide as too narrow.", "r²SCAN+U can choose the wrong magnetic order, or give one to a crystal that really has none.", "With a U, an order of the d orbitals can distort a crystal far more than it really does."], "caution": "The crystal's structure or ground state is in some doubt; see the notes after the results.", "structure": {"cell": {"a": 5.481, "b": 12.747, "c": 5.468, "beta": 90.34}, "sites": [["Sr", "2a", 0, 0, 0], ["Sr", "2a", 0, 0.2856, 0], ["Sr", "2b", 0, 0.4978, 0.5], ["Ac", "2b", 0, 0.7864, 0.5], ["V", "2a", 0, 0.6366, 0], ["V", "2b", 0, 0.1396, 0.5], ["O", "2a", 0, 0.482, 0], ["O", "2a", 0, 0.8042, 0], ["O", "2b", 0, 0.3021, 0.5], ["O", "2b", 0, 0.9796, 0.5], ["O", "4c", 0.2396, 0.6425, 0.2407], ["O", "4c", 0.2497, 0.6418, 0.7462]], "relaxed_in": "r²SCAN+U (U = 1 eV on V)", "starting_structure": "a guess, made by putting other elements into another crystal's structure, and relaxing or resizing it with learned potentials"}, "values": {"filled_shells": {"Ac 6d": {"electrons_per_atom": 1.2, "centre_eV": -4.4, "lower_mark_eV": -6.0, "upper_mark_eV": -3.0}, "Ac 5f": {"electrons_per_atom": 0.4, "centre_eV": -3.89, "lower_mark_eV": -5.9, "upper_mark_eV": -2.6}, "V 3d": {"electrons_per_atom": 3.0, "centre_eV": -3.64, "lower_mark_eV": -6.3, "upper_mark_eV": -0.6}, "O 2p": {"electrons_per_atom": 5.0, "centre_eV": -4.05, "lower_mark_eV": -6.0, "upper_mark_eV": -2.6}}, "shares_within_0.3_eV_of_the_valence_band_top_percent": {"V 3d": 72, "O 2p": 26, "Sr 4d": 1, "Ac 6d": 1, "the rest": 1}, "shares_within_0.3_eV_of_the_conduction_band_bottom_percent": {"V 3d": 75, "O 2p": 19, "Sr 4d": 2, "Ac 6d": 1, "the rest": 2}, "shares_of_the_highest_filled_state_percent": {"V 3d": 71, "O 2p": 27, "Sr 4d": 1, "the rest": 1}, "shares_of_the_lowest_empty_state_percent": {"V 3d": 77, "O 2p": 18, "Sr 4d": 3, "the rest": 2}}, "ground_state": {"method": "r²SCAN+U", "program": "our DFT code", "energy_above_hull_meV_per_atom": 0, "magnetic_order": "antiferromagnetic", "kind_of_order_is_decided_in_this_method": false}, "notes_on_the_results": {"notes": ["The remaining notes are on the crystal's structure and ground state.", "The crystal's relaxation began in space group Amm2 with 14 atoms in the primitive cell, and didn't keep that symmetry.", "The magnetic order is undecided, since the lowest states are too close to rank with confidence.", "The electrons with a U may settle in several states, and this is the lowest that a search found in this cell."]}, "run_times": {"this_property": ["Our DFT code, r²SCAN+U single point with density of states, 2 runs (28 atoms, 108 k-points, 500-point k-mesh for the density of states, spin-polarised): 20 min each on 16 vCPUs (Intel Xeon).", "Of these, the runs added for the analysis of the shells (methods run: r²SCAN+U) used 5.4 vCPU-hours.", "Of these, the runs added for the analysis of the band edges (methods run: r²SCAN+U) used 5.4 vCPU-hours.", "A calculation may also rest on runs that weren't added for it."]}}